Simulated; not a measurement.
{"formula": "CeSiI", "space_group": "P-3m1", "property": "a calculation that gave no result", "of": {"calculation": "magnetocrystalline anisotropy", "settings": {"functional": "r2SCAN", "self-consistent": false}}, "method": {"name": "magnetocrystalline anisotropy, for the crystal as relaxed in r²SCAN+rVV10", "program": "dft"}, "notes": ["The remaining notes are on the crystal's structure and ground state.", "r²SCAN leaves the 4f electron of trivalent Ce at the Fermi level, which can make an insulator a metal. A partly filled 4f shell has several states in r²SCAN, and a calculation can end in one that is up to 0.1 eV per atom above the lowest.", "Without a U, r²SCAN+rVV10 can turn an insulating oxide or halide with moments into a metal.", "r²SCAN+rVV10 can give a metal moments that are too large, or that the real one lacks, and can choose the wrong order."], "caution": "The crystal's structure or ground state is in some doubt; see the notes after the results.", "structure": {"cell": {"a": 4.156, "c": 11.76}, "sites": [["Ce", "2c", 0, 0, 0.1706], ["Si", "2d", "1/3", "2/3", 0.006], ["I", "2d", "1/3", "2/3", 0.6456]], "relaxed_in": "r²SCAN+rVV10", "starting_structure": "a calculated one from the Materials Project"}, "ground_state": {"method": "r²SCAN+rVV10", "program": "dft", "energy_above_hull_meV_per_atom": 0, "magnetic_order": "antiferromagnetic", "kind_of_order_is_decided_in_this_method": false}, "notes_on_the_results": {"notes": ["The anisotropy is not settled, since the spins' response to spin–orbit coupling could not be solved.", "The remaining notes are on the crystal's structure and ground state.", "The magnetic order is undecided, since the states that were compared may fill their orbitals differently."]}, "run_times": {"this_calculation": ["r²SCAN single point with force-theorem magnetic anisotropy, stopped by an error (12 atoms, 120 k-points, spin-polarised): 15 min on 16 vCPUs (AMD EPYC)."]}}